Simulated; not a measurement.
{"formula": "Sc3CuAu2", "space_group": "P4/mmm", "property": "relaxed structure and formation energy", "method": {"name": "r²SCAN", "program": "our DFT code", "known_error": "On alloys and other crystals with few anions or none in our tests, it missed measured formation enthalpies by 0.05 eV per atom and volumes by 1.5% on average. Its competing phases and elements may have used any of our builds. Put on one zero, their energies agreed within 0.13 meV per atom in nine of ten, but about one magnetic run in fifty ended in another state."}, "notes": ["A learned potential took the relaxation's first steps, and DFT finished it. No distortion of lower symmetry was looked for, except any that an order of spins or orbitals brings, so the crystal may be unstable against one.", "The values with spin–orbit coupling rest on a further run, with no atom moved. All the others leave it out. In our tests on six compounds, our DFT code and VASP differed by 0.01 eV per atom on average in the coupling's effect on the formation energy.", "The hull is built from a list of measured and predicted phases of these elements, in the same method. Most of those were relaxed by a learned potential and then loosely by DFT, which in a few left the potential's cell as it was.", "In our tests the cohesive energies of 22 transition metals missed by 0.4 eV per atom on average, and a compound carries its elements' errors in proportion.", "The states at the Fermi level are averaged over about 0.1 eV.", "A label such as Sc1 counts that element's sites, in the structure's order.", "The formation energy is relative to hcp Sc (ferromagnetic in r²SCAN, unlike the real metal; the moments lower that metal by about 40 meV per Sc atom), fcc Cu and fcc Au.", "Our list of phases has no other structure of this formula, so none was compared."], "structure": {"cell": {"a": 3.34, "c": 10}, "sites": [["Sc", "1a", 0, 0, 0], ["Sc", "2g", 0, 0, 0.3433], ["Cu", "1d", 0.5, 0.5, 0.5], ["Au", "2h", 0.5, 0.5, 0.1718]], "relaxed_in": "r²SCAN", "before_relaxation": {"source": "a calculated one from the Alexandria database", "space_group": "P4/mmm", "cell": {"a": 3.356, "c": 10.133}, "sites": [["Sc", "1a", 0, 0, 0], ["Sc", "2g", 0, 0, 0.3419], ["Cu", "1d", 0.5, 0.5, 0.5], ["Au", "2h", 0.5, 0.5, 0.1725]]}}, "values": {"formation_energy_eV_per_atom": -0.661, "energy_above_hull_meV_per_atom": 10, "cohesive_energy_eV_per_atom": 4.46, "band_gap_eV": 0.0, "states_at_fermi_level_per_eV_per_atom": 0.6, "unenhanced_sommerfeld_coefficient_mJ_per_K2_per_mol_of_atoms": 1.41, "density_g_per_cm3": 8.82, "volume_Å3_per_atom": 18.59, "magnetic_order": "none", "formation_energy_with_spin_orbit_eV_per_atom": -0.684, "band_gap_with_spin_orbit_eV": 0.0, "states_at_fermi_level_with_spin_orbit_per_eV_per_atom": 0.64, "dimensions_of_bonding": 3, "is_polar": false, "nearest_neighbours_Å": {"Sc–Cu": 2.83, "Sc–Au": 2.92}, "neighbours": {"Sc1": "8 Au at 2.92 Å and 6 Sc (4 at 3.34 and 2 at 3.43 Å)", "Sc2": "4 Cu at 2.83 Å, 4 Au at 2.92 Å and 6 Sc (1 at 3.13, 4 at 3.34 and 1 at 3.43 Å)", "Cu": "8 Sc at 2.83 Å, 2 Au at 3.28 Å and 4 Cu at 3.34 Å", "Au": "8 Sc at 2.92 Å, 1 Cu at 3.28 Å and 5 Au (4 at 3.34 and 1 at 3.43 Å)"}, "lowest_mixture_of_other_formulas": [{"formula": "ScAu", "space_group": "Cmcm", "share_of_atoms": 0.429, "formation_energy_eV_per_atom": -0.86, "structure_is_by_analogy": true}, {"formula": "Sc2Au", "space_group": "Pnma", "share_of_atoms": 0.357, "formation_energy_eV_per_atom": -0.715, "structure_is_from": "the Materials Project"}, {"formula": "Sc2Cu7", "space_group": "C2/m", "share_of_atoms": 0.214, "formation_energy_eV_per_atom": -0.219, "structure_is_from": "our own calculations"}], "energy_above_that_mixture_meV_per_atom": 10}, "notes_on_the_results": {"notes": ["The ScAu in the mixture lies 5 meV per atom below a measured form, which is in space group Pm-3m (COD 1510291).", "The relaxed crystal is itself among the listed phases, one from Alexandria.", "No lower state came from starting with parallel or opposed spins."]}, "run_times": {"relaxation_and_ground_state": ["The learned potential PET-MAD, first guess at the structure, which DFT may not use (6 atoms): 13 s on 4 vCPUs (AMD EPYC).", "Our DFT code, r²SCAN single point, 11 runs: from 7 s (6 atoms, 288 k-points, light settings) to 22 s (12 atoms, 144 k-points, spin-polarised, light settings) on 4 vCPUs (AMD EPYC), summing to 2.3 min.", "Our DFT code, r²SCAN relaxation (6 atoms, 324 k-points, 5 steps): 13 s on 4 vCPUs (AMD EPYC).", "Our DFT code, r²SCAN single point with band energies (6 atoms, 392 k-points, bands at 196 k-points): 23 s on 4 vCPUs (AMD EPYC).", "Our DFT code, r²SCAN single point with density of states (6 atoms, 144 k-points, 1,152-point k-mesh for the density of states): 14 s on 4 vCPUs (AMD EPYC).", "Our DFT code, r²SCAN+SOC single point with density of states (6 atoms, 144 k-points, 1,152-point k-mesh for the density of states): 13 s on 16 vCPUs (AMD EPYC).", "Together these used 17 vCPU-minutes."]}}